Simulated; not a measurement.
{"series": "Loss of OMe from M(OH)(OMe)3 as a radical, in the gas", "what_changes": "the central atom, M", "about": "These values are gathered from the members' own records, and the series may have further members that aren't given here. A pair of members is compared in the methods that have both. The methods disagree on it if two put it in opposite orders, each by more than any stated margin, and it's otherwise too close to tell if one is within that margin. Signs are counted likewise. A percentage is null where the mean size is within the margin. Agreement between methods doesn't show that they're right.", "quantities": [{"quantity": "the reaction's enthalpy at 298 K, in kJ/mol", "methods_and_checks": [{"for": ["Ti(OH)(OMe)3", "Zr(OH)(OMe)3", "Hf(OH)(OMe)3"], "about": "Single points, in Gaussian bases, on PBE0-D3(BJ) structures, with shared vibrational and spin–orbit terms. CCSD(T) is in a triple-zeta basis, with MP2's correction to quadruple zeta. A member may never have been made. The check that follows covers only the members that are marked as within it. On 30 measured transition metals' bond enthalpies (nearly all to F, Cl or methyl, and none of them to Zr or Hf), ωB97M-V is off by a mean of 18 kJ/mol (4.8%), and passes the marks that were set beforehand."}, {"for": ["Si(OH)(OMe)3"], "about": "Single points, in Gaussian bases, on PBE0-D3(BJ) structures, with shared vibrational and spin–orbit terms. CCSD(T) is in a triple-zeta basis, with MP2's correction to quadruple zeta. A member may never have been made. The check that follows covers only the members that are marked as within it. On 36 measured main-group bond enthalpies (nearly all to H, halogens or alkyls, and none of them to Ga or In), ωB97M-V is off by a mean of 10 kJ/mol (3.1%), and passes the marks that were set beforehand."}], "members": [{"member": "Ti(OH)(OMe)3", "note": "ωB97M-V's reaction energy is 28 kJ/mol below CCSD(T)'s 413 (both electronic), so the main value is unsure.", "ωB97M-V": 371.3, "PBE0-D3(BJ)": 371.9, "r²SCAN-D4": 394.2, "ωB97M(2)": 391.8, "CCSD(T)": 398.8}, {"member": "Zr(OH)(OMe)3", "ωB97M-V": 465.2, "PBE0-D3(BJ)": 447.8, "r²SCAN-D4": 443.9, "ωB97M(2)": 468.1, "CCSD(T)": 473.1}, {"member": "Hf(OH)(OMe)3", "ωB97M-V": 482.7, "PBE0-D3(BJ)": 462.5, "r²SCAN-D4": 460.0, "ωB97M(2)": 485.2, "CCSD(T)": 495.8}, {"member": "Si(OH)(OMe)3", "ωB97M-V": 518.9, "PBE0-D3(BJ)": 486.0, "r²SCAN-D4": 480.2, "ωB97M(2)": 519.3, "CCSD(T)": 525.2}], "agreement": {"margin": 4.0, "all methods": {"on_each_member's_sign": {"agree": 4, "disagree": 0}, "on_each_pair's_order": {"agree": 6, "disagree": 0}}, "PBE0-D3(BJ) against ωB97M-V": {"on_each_member's_sign": {"agree": 4, "disagree": 0}, "on_each_pair's_order": {"agree": 6, "disagree": 0}, "mean_difference": -17.5, "mean_absolute_difference_as_percent_of_the_mean_size": 3.9, "mean_absolute_difference_in_changes_between_members_as_percent_of_their_mean_size": 22.4}, "r²SCAN-D4 against ωB97M-V": {"on_each_member's_sign": {"agree": 4, "disagree": 0}, "on_each_pair's_order": {"agree": 6, "disagree": 0}, "mean_difference": -15.0, "mean_absolute_difference_as_percent_of_the_mean_size": 5.7, "mean_absolute_difference_in_changes_between_members_as_percent_of_their_mean_size": 40.5}, "ωB97M(2) against ωB97M-V": {"on_each_member's_sign": {"agree": 4, "disagree": 0}, "on_each_pair's_order": {"agree": 6, "disagree": 0}, "mean_difference": 6.58, "mean_absolute_difference_as_percent_of_the_mean_size": 1.4, "mean_absolute_difference_in_changes_between_members_as_percent_of_their_mean_size": 13.2}, "CCSD(T) against ωB97M-V": {"on_each_member's_sign": {"agree": 4, "disagree": 0}, "on_each_pair's_order": {"agree": 6, "disagree": 0}, "mean_difference": 13.7, "mean_absolute_difference_as_percent_of_the_mean_size": 3.0, "mean_absolute_difference_in_changes_between_members_as_percent_of_their_mean_size": 14.9}}}, {"quantity": "the length of the bond that breaks, in Å", "methods_and_checks": ["Relaxed in PBE0-D3(BJ), in the DFT code. On 33 measured gas-phase bond lengths, PBE0-D3(BJ) is off by a mean of 0.009 Å (0.5%), and passes the marks that were set beforehand."], "members": [{"member": "Ti(OH)(OMe)3", "PBE0-D3(BJ)": 1.785}, {"member": "Zr(OH)(OMe)3", "PBE0-D3(BJ)": 1.923}, {"member": "Hf(OH)(OMe)3", "PBE0-D3(BJ)": 1.913}, {"member": "Si(OH)(OMe)3", "PBE0-D3(BJ)": 1.625}]}]}